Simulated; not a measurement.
{"formula": "Nb2PtSe2S4", "space_group": "C2/m", "property": "orbital make-up of the electronic states", "method": {"name": "r²SCAN+rVV10, with Löwdin's projections of the states", "program": "our DFT code", "known_error": "In our tests on 61 crystals, our DFT code and VASP agreed within 0.05 eV on a centre and 1 point on a share nine times in ten, but another choice of orbitals often changes a share by 10 to 60% of itself, and typically moves a centre by 0.1 eV, or by 0.3 for an early metal's d and 0.7 for a metal's p."}, "notes": ["Our DFT code projects the states on free atoms' orbitals, made orthogonal by Löwdin's method, and our own script averages over energy, so counts and shares are approximate.", "A shell's centre is the mean energy of the middle 80% of its filled states, over all its element's atoms, and its marks are the means around their 10% and 90% points. Its count includes its share of the bonds, so a formally empty shell has one too.", "Energies are from the Fermi level, and states are counted down to −12 eV, or −17 for Nb 4d, Se 4p and S 3p. A shell may have gaps between its marks, so its centre is a mean and needn't be a level. Weight in a distant band can pull a mark far out, and the centre too.", "Densities of states are of both spins, and are converged to about 5%, except beside narrow peaks and in dips. Those at the Fermi level are averaged over about 0.1 eV, so beside a steep edge they take in its tail.", "The rest of the states lies in shells that aren't named, such as most elements' outer s, or in no orbital, as between the atoms. Most metals' empty p shells aren't projected on, so their neighbours' counts and shares take in part of that weight.", "These states are calculated without spin–orbit coupling, which would split Pt 5d and Se 4p."], "values": {"filled_shells": {"Pt 5d": {"electrons_per_atom": 8.6, "centre_eV": -3.56, "lower_mark_eV": -5.9, "upper_mark_eV": -1.4}, "Nb 4d": {"electrons_per_atom": 3.9, "centre_eV": null, "lower_mark_eV": null, "upper_mark_eV": -1.4}, "Se 4p": {"electrons_per_atom": 4.2, "centre_eV": -3.36, "lower_mark_eV": -5.8, "upper_mark_eV": -1.3}, "S 3p": {"electrons_per_atom": 4.4, "centre_eV": -3.54, "lower_mark_eV": -6.0, "upper_mark_eV": -1.3}}, "states_at_the_fermi_level_per_eV_per_atom": 0.14, "mean_states_per_eV_per_atom_in_ranges_from_the_fermi_level": {"−1.5 to 0 eV": 0.4, "−0.3 to 0 eV": 0.15, "0 to 0.3 eV": 0.14, "0 to 1.5 eV": 0.33}, "shares_at_the_fermi_level_percent": {"Nb 4d": 45, "S 3p": 19, "Se 4p": 17, "Pt 5d": 11, "the rest": 8}, "states_at_the_fermi_level_per_eV_per_atom_of_its_element": {"Pt 5d": 0.14, "Nb 4d": 0.29, "Se 4p": 0.11, "S 3p": 0.062}}, "structure": {"cell": {"a": 12.254, "b": 3.311, "c": 9.965, "beta": 115.24}, "sites": [["Pt", "2a", 0, 0, 0], ["Nb", "4i", 0.3196, 0, 0.7078], ["Se", "4i", 0.0017, 0, 0.2472], ["S", "4i", 0.2093, 0, 0.1247], ["S", "4i", 0.3322, 0, 0.4532]], "relaxed_in": "r²SCAN+rVV10", "starting_structure": "a calculated one from the Open Quantum Materials Database"}, "ground_state": {"method": "r²SCAN+rVV10", "program": "our DFT code", "energy_above_hull_meV_per_atom": 30, "magnetic_order": "none"}, "notes_on_the_results": {"notes": ["Part of Nb 4d lies far down, among the s bands, which pull its lower mark down to −10.2 eV, and can pull its centre too, which comes out at −3.83 eV, so neither is given as a value.", "Within 1.5 eV of the Fermi level the density of states, per eV and atom and averaged over about 0.1 eV, is highest (1.13) at the lower end of that range. Within 1.5 eV of the Fermi level it is lowest (0.10) at −0.35 eV."]}, "run_times": {"this_property": ["Our DFT code, r²SCAN+rVV10 single point with density of states (9 atoms, 11×11×11 k-mesh, 21×21×21 k-mesh for the density of states): 2.6 min on 16 vCPUs (AMD EPYC)."]}}